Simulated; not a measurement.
{"material": "Pd(001) on Mo₂N(100) (anti-anatase structure)", "family": "metal films on ceramics with which they would react", "design": {"metal": "Pd(001)", "substrate": "Mo2N(100)"}, "interface": "Pd(001) on Mo₂N(100) (anti-anatase structure)", "metal_structure": "fcc", "model": "A clean film on a clean face, at 0 K. It is strained to a common cell with at least six of its atoms to a layer, and never to a smaller one or a multiple of that, even where the two lattices match, so it usually meets the face at many different sites. The work of adhesion is the work to part them, or twice the metal's surface energy if that is less. The contact angle follows from it by the Young–Dupré equation.", "method": "r²SCAN+rVV10 with PAW at 450 eV, in the DFT code. The learned potential PET-MAD searched for the face's reconstruction and the film's placing, and DFT relaxed the lowest that it found, with the ceramic's lower half held and the film's outer layers rigid. There is no dipole correction. Each material's crystal and surface energy, and an insulator's band edges, were calculated once beforehand, and aren't among this design's timed runs.", "check_against_measurements": {"summary": "This method failed its check. On 45 pairs that would react, changes in the work of adhesion were 1.3 J/m² from those of liquid drops, mostly read at second hand, where 0.45 was allowed and predicting none gives 0.94. Under half of the large changes had the right sign. The drops' works were divided by 0.78, for temperature. A real drop lies on the products of its reaction, while this film lies on the unreacted crystal. The angle was not scored, and the height and any barrier are unchecked.", "properties": {}}, "work_of_adhesion_J_per_m2": 3.73, "work_to_part_J_per_m2": 3.73, "work_to_part_before_sides_relax_J_per_m2": 4.2, "work_to_part_by_PET_MAD_J_per_m2": 2.97, "given_back_as_sides_relax_J_per_m2": {"film": 0.14, "ceramic": 0.33}, "contact_angle_degrees": 39, "metal_surface_energy_J_per_m2": 2.1, "ceramic_surface_energy_mean_of_both_faces_J_per_m2": 2.39, "first_layer_above_highest_ceramic_atom_angstrom": 2.22, "first_layer_to_nearest_ceramic_atom": {"Pd–Mo": {"least_angstrom": 2.49, "mean_angstrom": 2.61, "film_atoms": 9, "film_atoms_near_the_least": 9, "near_means_within_angstrom": 0.35}, "Pd–N": {"least_angstrom": 2.61, "mean_angstrom": 2.93, "film_atoms": 9, "film_atoms_near_the_least": 6, "near_means_within_angstrom": 0.35}}, "in_the_top_angstrom_of_a_cell_of_the_bare_face": "2 N and 4 Mo", "area_angstrom2": 67.1, "film_principal_strains": [0.0291, -0.0426], "angle_as_laid_between_film_shortest_in_plane_bond_and_face_shortest_repeat_degrees": 0.0, "k_mesh": [3, 3, 1], "crystals": ["Mo₂N is indexed in I41/amd, with a = 4.248 Å, c = 7.903 Å, as DFT relaxed it. It started from the Crystallography Open Database's entry 1541975, which PET-MAD relaxed first."], "structure_relaxed_by_PET_MAD": {"cell_angstrom": [[0.0, 7.903, 0.0], [-8.495, 0.0, 0.0], [0.0, 0.0, 25.768]], "elements": ["Mo", "Mo", "Mo", "Mo", "Mo", "Mo", "Mo", "Mo", "N", "N", "N", "N", "Mo", "Mo", "Mo", "Mo", "Mo", "Mo", "Mo", "Mo", "N", "N", "N", "N", "Mo", "Mo", "Mo", "Mo", "Mo", "Mo", "Mo", "Mo", "N", "N", "N", "N", "Mo", "Mo", "Mo", "Mo", "Mo", "Mo", "Mo", "Mo", "N", "N", "N", "N", "Pd", "Pd", "Pd", "Pd", "Pd", "Pd", "Pd", "Pd", "Pd", "Pd", "Pd", "Pd", "Pd", "Pd", "Pd", "Pd", "Pd", "Pd", "Pd", "Pd", "Pd", "Pd", "Pd", "Pd", "Pd", "Pd", "Pd", "Pd", "Pd", "Pd", "Pd", "Pd", "Pd", "Pd", "Pd", "Pd"], "positions_angstrom": [[-2.122, 0.014, 5.732], [-6.37, 0.014, 5.732], [-2.123, 4.14, 5.71], [-6.371, 4.14, 5.71], [-4.248, 1.969, 5.732], [-8.495, 1.969, 5.732], [-4.247, 5.746, 5.711], [-8.494, 5.746, 5.711], [-2.124, 2.104, 5.5], [-6.372, 2.104, 5.5], [-4.247, 7.781, 5.5], [-8.495, 7.781, 5.5], [-4.248, 3.841, 7.729], [0.0, 3.841, 7.729], [-4.248, 0.11, 7.729], [0.0, 0.11, 7.729], [-2.124, 6.038, 7.729], [-6.372, 6.038, 7.729], [-2.124, 1.866, 7.729], [-6.372, 1.866, 7.729], [-4.248, 5.928, 7.729], [0.0, 5.928, 7.729], [-2.124, 3.952, 7.729], [-6.372, 3.952, 7.729], [-2.12, 7.73, 9.896], [-6.371, 7.723, 9.938], [-2.122, 4.038, 9.91], [-6.374, 4.057, 9.919], [-4.253, 2.155, 9.888], [0.006, 2.164, 9.937], [-4.245, 5.851, 9.914], [0.003, 5.823, 9.924], [-2.124, 1.93, 9.864], [-6.373, 1.928, 9.904], [-4.248, 0.053, 9.861], [-0.0, 0.052, 9.892], [-4.279, 3.952, 11.914], [-8.489, 3.976, 12.017], [-4.182, 0.164, 11.997], [-8.54, 0.257, 12.018], [-2.093, 5.926, 11.934], [-6.377, 5.898, 12.01], [-2.179, 1.81, 11.995], [-6.312, 1.717, 12.049], [-4.225, 6.014, 11.986], [0.005, 6.072, 11.935], [-2.157, 3.867, 11.966], [-6.376, 3.802, 11.934], [-4.548, 4.865, 14.396], [-1.69, 5.054, 14.407], [-7.369, 5.001, 14.417], [-4.313, 2.172, 13.995], [-1.519, 2.424, 14.384], [-7.336, 2.374, 14.302], [-4.637, 7.499, 14.436], [-1.9, 7.739, 14.007], [-7.304, 7.647, 14.21], [-5.985, 6.275, 16.387], [-3.108, 6.298, 16.338], [-0.301, 6.355, 16.305], [-5.918, 3.619, 16.329], [-3.105, 3.624, 16.319], [-0.248, 3.69, 16.389], [-5.926, 1.026, 16.315], [-3.086, 1.015, 16.282], [-0.257, 1.03, 16.307], [-4.522, 4.975, 18.322], [-1.69, 4.975, 18.322], [-7.354, 4.975, 18.322], [-4.522, 2.341, 18.322], [-1.69, 2.341, 18.322], [-7.354, 2.341, 18.322], [-4.522, 7.61, 18.322], [-1.69, 7.61, 18.322], [-7.354, 7.61, 18.322], [-5.938, 6.293, 20.268], [-3.106, 6.293, 20.268], [-0.274, 6.293, 20.268], [-5.938, 3.658, 20.268], [-3.106, 3.658, 20.268], [-0.274, 3.658, 20.268], [-5.938, 1.024, 20.268], [-3.106, 1.024, 20.268], [-0.274, 1.024, 20.268]]}, "structure_relaxed_by_DFT": {"cell_angstrom": [[0.0, 7.903, 0.0], [-8.495, 0.0, 0.0], [0.0, 0.0, 25.768]], "elements": ["Mo", "Mo", "Mo", "Mo", "Mo", "Mo", "Mo", "Mo", "N", "N", "N", "N", "Mo", "Mo", "Mo", "Mo", "Mo", "Mo", "Mo", "Mo", "N", "N", "N", "N", "Mo", "Mo", "Mo", "Mo", "Mo", "Mo", "Mo", "Mo", "N", "N", "N", "N", "Mo", "Mo", "Mo", "Mo", "Mo", "Mo", "Mo", "Mo", "N", "N", "N", "N", "Pd", "Pd", "Pd", "Pd", "Pd", "Pd", "Pd", "Pd", "Pd", "Pd", "Pd", "Pd", "Pd", "Pd", "Pd", "Pd", "Pd", "Pd", "Pd", "Pd", "Pd", "Pd", "Pd", "Pd", "Pd", "Pd", "Pd", "Pd", "Pd", "Pd", "Pd", "Pd", "Pd", "Pd", "Pd", "Pd"], "positions_angstrom": [[-2.122, 0.014, 5.732], [-6.37, 0.014, 5.732], [-2.123, 4.14, 5.71], [-6.371, 4.14, 5.71], [-4.248, 1.969, 5.732], [-8.495, 1.969, 5.732], [-4.247, 5.746, 5.711], [-8.494, 5.746, 5.711], [-2.124, 2.104, 5.5], [-6.372, 2.104, 5.5], [-4.247, 7.781, 5.5], [-8.495, 7.781, 5.5], [-4.248, 3.841, 7.729], [0.0, 3.841, 7.729], [-4.248, 0.11, 7.729], [0.0, 0.11, 7.729], [-2.124, 6.038, 7.729], [-6.372, 6.038, 7.729], [-2.124, 1.866, 7.729], [-6.372, 1.866, 7.729], [-4.248, 5.928, 7.729], [0.0, 5.928, 7.729], [-2.124, 3.952, 7.729], [-6.372, 3.952, 7.729], [-2.117, 7.734, 9.884], [-6.363, 7.737, 9.905], [-2.125, 4.043, 9.891], [-6.386, 4.059, 9.908], [-4.254, 2.146, 9.88], [-0.002, 2.146, 9.907], [-4.239, 5.842, 9.891], [0.012, 5.824, 9.912], [-2.13, 1.945, 9.877], [-6.37, 1.944, 9.909], [-4.238, 0.032, 9.873], [0.004, 0.037, 9.904], [-4.272, 3.941, 11.898], [-8.508, 3.976, 12.016], [-4.2, 0.166, 12.005], [-8.528, 0.215, 12.015], [-2.096, 5.937, 11.915], [-6.352, 5.915, 11.987], [-2.175, 1.812, 12.0], [-6.32, 1.76, 12.029], [-4.218, 6.016, 11.979], [0.011, 6.047, 11.921], [-2.155, 3.867, 11.953], [-6.376, 3.836, 11.922], [-4.53, 4.964, 14.345], [-1.683, 4.997, 14.368], [-7.362, 4.978, 14.364], [-4.411, 2.267, 13.978], [-1.614, 2.369, 14.371], [-7.437, 2.344, 14.224], [-4.583, 7.593, 14.419], [-1.83, 7.673, 13.992], [-7.265, 7.618, 14.17], [-5.976, 6.281, 16.311], [-3.07, 6.309, 16.271], [-0.289, 6.335, 16.23], [-5.911, 3.621, 16.221], [-3.141, 3.645, 16.258], [-0.248, 3.67, 16.319], [-5.961, 1.045, 16.256], [-3.102, 1.033, 16.236], [-0.268, 1.001, 16.244], [-4.521, 4.978, 18.232], [-1.69, 4.978, 18.232], [-7.353, 4.978, 18.232], [-4.521, 2.344, 18.232], [-1.69, 2.344, 18.232], [-7.353, 2.344, 18.232], [-4.521, 7.613, 18.232], [-1.69, 7.613, 18.232], [-7.353, 7.613, 18.232], [-5.937, 6.296, 20.178], [-3.106, 6.296, 20.178], [-0.274, 6.296, 20.178], [-5.937, 3.661, 20.178], [-3.106, 3.661, 20.178], [-0.274, 3.661, 20.178], [-5.937, 1.027, 20.178], [-3.106, 1.027, 20.178], [-0.274, 1.027, 20.178]]}, "notes_on_the_results": {"warnings": ["By PET-MAD's energies of known phases, these two would react, by 0.05 eV an atom. This is their contact before any new phase has grown."]}, "run_times": ["search of a film's placings with PET-MAD (84 atoms): 80 s on 16 vCPUs (AMD EPYC).", "r²SCAN+rVV10 relaxation of a slab, 5 runs (36 to 84 atoms): 55 to 283 s each on 16 vCPUs (Intel Xeon)."]}